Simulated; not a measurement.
{"formula": "La2Mg15In2", "space_group": "R-3m", "property": "plasma frequency and Fermi velocity", "method": {"name": "r²SCAN", "program": "The DFT code and BoltzTraP2 26.3.1", "known_error": "In our tests on 28 metals, its plasma frequencies missed the measured ones by 13% in the median and were mostly too high, most of all in the magnets Fe and FeSn, at 1.7 and 2.6 times the measured."}, "notes": ["BoltzTraP2 interpolated the bands from 1008 irreducible k-points. The sums over the Fermi surface are at 300 K, without spin–orbit coupling. The plasma frequency is Drude's, unscreened. All electrons are taken to have one mean free path λ, which isn't calculated. Correlations that make electrons heavier are left out."], "values": {"plasma_frequency_eV": 2.89, "rms_fermi_velocity_1e5_m_per_s": 5.09, "resistivity_times_mean_free_path_1e-16_ohm_m2": 31.9}, "structure": {"cell": {"a": 10.296, "c": 15.191}, "sites": [["La", "6c", 0, 0, 0.327], ["Mg", "9d", 0.5, 0, 0.5], ["Mg", "18f", 0.3027, 0, 0], ["Mg", "18h", 0.1632, 0.8368, 0.488], ["In", "6c", 0, 0, 0.0988]], "relaxed_in": "r²SCAN", "starting_structure": "a calculated one from the Alexandria database"}, "ground_state": {"method": "r²SCAN", "program": "dft", "energy_above_hull_meV_per_atom": 27, "magnetic_order": "none"}, "notes_on_the_results": {"notes": ["On their own k-mesh, these sums have 0.30 states per eV and atom at the Fermi level.", "The resistivity times λ is 32.3 × 10⁻¹⁶ Ω m² in the ab plane and 31.2 along c, with a harmonic mean of 31.9."]}, "run_times": {"this_property": ["r²SCAN single point with band energies, 9 runs (19 atoms, 108 k-points): from 11 s (bands at 26 k-points) to 83 s (bands at 1,008 k-points) on 16 vCPUs (AMD EPYC), summing to 5.7 min.", "BoltzTraP2, band interpolation and Boltzmann transport, 5 runs (19 atoms): from 2 s (4 bands, 26 irreducible k-points) to 9 s (8 bands, 1,008 irreducible k-points) on 4 vCPUs (AMD EPYC), summing to 21 s.", "Together these used 92 vCPU-minutes."]}}